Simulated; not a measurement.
{"formula": "Sc5Mg2Cu2In", "space_group": "P4/mbm", "property": "relaxed structure and formation energy", "method": {"name": "r²SCAN", "program": "dft", "known_error": "On alloys and other crystals with few anions or none in our tests, it missed measured formation enthalpies by 0.05 eV per atom and volumes by 1.5% on average. Its competing phases and elements may have used any of our builds. Put on one zero, their energies agreed within 0.13 meV per atom in nine of ten, but about one magnetic run in fifty ended in another state."}, "notes": ["A learned potential took the relaxation's first steps, and DFT finished it. No distortion of lower symmetry was looked for, except any that an order of spins or orbitals brings, so the crystal may be unstable against one.", "The hull is built from a list of measured and predicted phases of these elements, in the same method. Most of those were relaxed by a learned potential and then loosely by DFT, which in a few left the potential's cell as it was.", "In our tests the cohesive energies of 22 transition metals missed by 0.4 eV per atom on average, and a compound carries its elements' errors in proportion.", "The states at the Fermi level are averaged over about 0.1 eV.", "A label such as Sc1 counts that element's sites, in the structure's order.", "The formation energy is relative to hcp Sc (ferromagnetic in r²SCAN, unlike the real metal; the moments lower that metal by about 40 meV per Sc atom), hcp Mg, fcc Cu and tetragonal In.", "Our list of phases has no other structure of this formula, so none was compared."], "structure": {"cell": {"a": 11.259, "c": 3.433}, "sites": [["Sc", "2c", 0, 0.5, 0.5], ["Sc", "8j", 0.0706, 0.2089, 0.5], ["Mg", "4g", 0.1739, 0.6739, 0], ["Cu", "4g", 0.3739, 0.8739, 0], ["In", "2a", 0, 0, 0]], "relaxed_in": "r²SCAN", "before_relaxation": {"source": "a calculated one from the Alexandria database", "space_group": "P4/mbm", "cell": {"a": 11.329, "c": 3.433}, "sites": [["Sc", "2c", 0, 0.5, 0.5], ["Sc", "8j", 0.0699, 0.2078, 0.5], ["Mg", "4g", 0.1742, 0.6742, 0], ["Cu", "4g", 0.3735, 0.8735, 0], ["In", "2a", 0, 0, 0]]}}, "values": {"formation_energy_eV_per_atom": -0.191, "energy_above_hull_meV_per_atom": 75, "cohesive_energy_eV_per_atom": 3.57, "band_gap_eV": 0.0, "states_at_fermi_level_per_eV_per_atom": 0.9, "unenhanced_sommerfeld_coefficient_mJ_per_K2_per_mol_of_atoms": 2.13, "density_g_per_cm3": 3.93, "volume_Å3_per_atom": 21.76, "magnetic_order": "none", "dimensions_of_bonding": 3, "is_polar": false, "nearest_neighbours_Å": {"Sc–Cu": 2.61, "Sc–In": 3.02, "Mg–Cu": 3.18}, "neighbours": {"Sc1": "4 Cu at 2.64 Å, 4 Mg at 3.26 Å and 6 Sc (4 at 3.37 and 2 at 3.43 Å)", "Sc2": "2 Cu at 2.61 Å (82° apart), 2 In at 3.02 Å, 6 Sc (1 at 3.37, 2 at 3.43 and 3 at 3.51 Å) and 4 Mg (2 at 3.37 and 2 at 3.50 Å)", "Mg": "3 Cu (1 at 3.18 and 2 at 3.42 Å), 10 Sc (2 at 3.26, 4 at 3.37 and 4 at 3.50 Å) and 2 Mg at 3.43 Å", "Cu": "6 Sc (4 at 2.61 and 2 at 2.64 Å), 3 Mg (1 at 3.18 and 2 at 3.42 Å) and 2 Cu at 3.43 Å", "In": "8 Sc at 3.02 Å and 2 In at 3.43 Å"}, "lowest_mixture_of_other_formulas": [{"formula": "Sc2MgCu2", "space_group": "P4/mbm", "share_of_atoms": 0.429, "formation_energy_eV_per_atom": -0.224, "structure_is_by_analogy": true}, {"formula": "Sc3In", "space_group": "P6_3/mmc", "share_of_atoms": 0.4, "formation_energy_eV_per_atom": -0.382, "structure_is_from": "the Materials Project"}, {"formula": "ScMg4Cu", "space_group": "Cmmm", "share_of_atoms": 0.171, "formation_energy_eV_per_atom": -0.1, "structure_is_by_analogy": true}], "energy_above_that_mixture_meV_per_atom": 75}, "notes_on_the_results": {"notes": ["No lower state came from starting with parallel or opposed spins."]}, "run_times": {"relaxation_and_ground_state": ["The learned potential PET-MAD, first guess at the structure, which DFT may not use (20 atoms): 11 s on 4 vCPUs (Intel Xeon).", "r²SCAN single point, 3 runs (20 atoms): from 24 s (80 k-points, light settings) to 46 s (20 k-points, spin-polarised) on 4 vCPUs (Intel Xeon), summing to 98 s.", "r²SCAN single point, 16 runs: from 7 s (20 atoms, 80 k-points, spin-polarised, light settings) to 2.3 min (40 atoms, 54 k-points, spin-polarised, light settings) on 16 vCPUs, summing to 8.9 min.", "r²SCAN relaxation, 2 runs (20 atoms): 9 s (108 k-points, 5 steps) and 38 s (256 k-points, 4 steps) on 16 vCPUs.", "r²SCAN single point with band energies (20 atoms, 108 k-points, bands at 84 k-points): 11 s on 16 vCPUs (AMD EPYC).", "Together these used 2.8 vCPU-hours."]}}